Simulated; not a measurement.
{"formula": "RbBi(SeO4)2", "space_group": "R-3", "property": "Bader charges", "method": {"name": "r²SCAN, with Bader's analysis of the density", "program": "our DFT code", "known_error": "In our tests on over 100 crystals, our DFT code's and VASP's mean charges of an element differed by 0.01 e in the median, and by about 0.3 e at most, in perchlorates, where our DFT code's match a calculation with all the electrons."}, "notes": ["Sites are numbered by element in the order of the structure's list, and are given only where an element's atoms differ by 0.05 e or more.", "A Bader charge is not an oxidation state: in a salt it's usually smaller, and in an alloy it also counts how the atoms share the space.", "Our own script averages the atoms' charges, and gives any maximum of the density on a bond between two like atoms of a non-metal or metalloid to those atoms.", "The values leave out spin–orbit coupling.", "The remaining notes are on the crystal's structure and ground state.", "With spin–orbit coupling a gap in r²SCAN is usually too narrow, so it needn't be nearer the real one than the gap without."], "values": {"mean_charges_e": {"Rb": 0.91, "Bi": 2.17, "Se": 2.95, "O": -1.12}, "charges_of_unlike_sites_e": {"O1": -1.08, "O2": -1.14}, "mean_basin_volumes_Å3": {"Rb": 26.6, "Bi": 17.9, "Se": 8.6, "O": 17.5}}, "structure": {"cell": {"a": 5.299, "c": 24.871}, "sites": [["Rb", "3a", 0, 0, 0], ["Bi", "3b", 0, 0, 0.5], ["Se", "6c", 0, 0, 0.2464], ["O", "6c", 0, 0, 0.3114], ["O", "18f", -0.0042, 0.2918, 0.2231]], "relaxed_in": "r²SCAN", "starting_structure": "a calculated one from the Alexandria database"}, "ground_state": {"method": "r²SCAN", "program": "our DFT code", "energy_above_hull_meV_per_atom": 16, "magnetic_order": "none"}, "notes_on_the_results": {"notes": ["The remaining notes are on the crystal's structure and ground state.", "The crystal lies 16 meV per atom above another structure of this formula, one built by analogy with a form of RbLaSe₂O₈, in space group P2_1/c.", "Without spin–orbit coupling, a wide gap in r²SCAN of an oxide of Bi is typically within about 10% of the measured edge of absorption."]}, "run_times": {"this_property": ["Our DFT code, r²SCAN single point with Bader charges (12 atoms, 196 k-points): 16 s on 4 vCPUs (Intel Xeon)."]}}